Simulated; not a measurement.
{"formula": "Cu5Ag", "space_group": "Cmmm", "property": "relaxed structure and formation energy", "method": {"name": "r²SCAN", "program": "dft", "known_error": "On alloys and other crystals with few anions or none in our tests, it missed measured formation enthalpies by 0.05 eV per atom and volumes by 1.5% on average. Its competing phases and elements may have used any of our builds. Put on one zero, their energies agreed within 0.13 meV per atom in nine of ten, but about one magnetic run in fifty ended in another state."}, "notes": ["A learned potential took the relaxation's first steps, and DFT finished it. No distortion of lower symmetry was looked for, except any that an order of spins or orbitals brings, so the crystal may be unstable against one.", "The hull is built from a list of measured and predicted phases of these elements, in the same method. Most of those were relaxed by a learned potential and then loosely by DFT, which in a few left the potential's cell as it was.", "In our tests the cohesive energies of 22 transition metals missed by 0.4 eV per atom on average, and a compound carries its elements' errors in proportion.", "The states at the Fermi level are averaged over about 0.1 eV.", "A label such as Cu1 counts that element's sites, in the structure's order.", "The formation energy is relative to fcc Cu and fcc Ag.", "Our list of phases has no other structure of this formula, so none was compared."], "structure": {"cell": {"a": 3.687, "b": 10.983, "c": 3.687}, "sites": [["Cu", "2a", 0, 0, 0], ["Cu", "4i", 0, 0.3276, 0], ["Cu", "4j", 0, 0.1725, 0.5], ["Ag", "2c", 0.5, 0, 0.5]], "relaxed_in": "r²SCAN", "before_relaxation": {"source": "a calculated one from the Open Quantum Materials Database", "space_group": "Cmmm", "cell": {"a": 3.716, "b": 11.159, "c": 3.716}, "sites": [["Cu", "2a", 0, 0, 0], ["Cu", "4i", 0, 0.3275, 0], ["Cu", "4j", 0, 0.1726, 0.5], ["Ag", "2c", 0.5, 0, 0.5]]}}, "values": {"formation_energy_eV_per_atom": 0.072, "energy_above_hull_meV_per_atom": 72, "cohesive_energy_eV_per_atom": 3.65, "band_gap_eV": 0.0, "states_at_fermi_level_per_eV_per_atom": 0.3, "unenhanced_sommerfeld_coefficient_mJ_per_K2_per_mol_of_atoms": 0.7, "density_g_per_cm3": 9.47, "volume_Å3_per_atom": 12.44, "magnetic_order": "none", "dimensions_of_bonding": 3, "is_polar": false, "nearest_neighbours_Å": {"Cu–Cu": 2.51, "Cu–Ag": 2.61}, "neighbours": {"Cu1": "4 Ag at 2.61 Å and 8 Cu at 2.64 Å [cuboctahedron]", "Cu2": "10 Cu (4 at 2.51, 4 at 2.61 and 2 at 2.64 Å) and 2 Ag at 2.64 Å [cuboctahedron]", "Cu3": "10 Cu (4 at 2.51, 4 at 2.61 and 2 at 2.64 Å) and 2 Ag at 2.64 Å [cuboctahedron]", "Ag": "12 Cu (4 at 2.61 and 8 at 2.64 Å) [cuboctahedron]"}, "shortest_distances_of_other_pairs_Å": {"Ag–Ag": 3.69}, "lowest_mixture_of_other_formulas": [{"formula": "Cu", "share_of_atoms": 0.833}, {"formula": "Ag", "share_of_atoms": 0.167}], "energy_above_that_mixture_meV_per_atom": 72}, "notes_on_the_results": {"notes": ["No lower state came from starting with parallel spins."]}, "run_times": {"relaxation_and_ground_state": ["The learned potential PET-MAD, first guess at the structure, which DFT may not use (6 atoms): 9 s on 4 vCPUs (AMD EPYC).", "r²SCAN single point, 5 runs (6 atoms): from 10 s (144 k-points, spin-polarised) to 26 s (1,200 k-points) on 4 vCPUs (Intel Xeon), summing to 86 s.", "r²SCAN relaxation (6 atoms, 480 k-points, 5 steps): 32 s on 4 vCPUs (Intel Xeon).", "r²SCAN relaxation (6 atoms, 1,200 k-points, 6 steps): 23 s on 16 vCPUs (Intel Xeon).", "r²SCAN single point with band energies (6 atoms, 576 k-points, bands at 447 k-points): 8 s on 16 vCPUs (Intel Xeon).", "Together these used 17 vCPU-minutes."]}}